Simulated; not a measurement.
{"material": "amorphous Si₆₆Al₃₄ oxide", "nominal_atomic_percent": {"Al": 12.01, "O": 64.66, "Si": 23.32}, "how_its_cells_were_made": "The learned potential PET-MAD-S 1.6 cooled 6 melts of about 100 atoms (starting temperature 4100 to 4400 K) at 90 to 97 K/ps, with its pressure corrected to DFT's, to 45% of their starting temperature, and then to 300 K in a few ps. VASP, in r²SCAN+rVV10 without spin, then relaxed each glass's atoms and volume at 0 K. Springs kept the hot anions from pairing. So fast a quench leaves more disorder than a real glass has, and the composition may really crystallise or unmix.", "cell": "Number 1 of 6. One cell's values scatter about the glass's.", "atoms_in_the_cell": {"Al": 12, "O": 64, "Si": 23}, "structure": {"method": "A learned potential's quench, last relaxed in r²SCAN+rVV10 by our DFT code.", "cubic_cell_side_angstrom": 11.205, "positions_angstrom": {"Al": [[6.1, 0.55, 7.62], [6.7, 4.41, 3.01], [7.42, 10.46, 10.42], [7.71, 9.99, 5.3], [5.2, 9.87, 4.99], [6.77, 9.76, 2.23], [2.49, 7.03, 1.61], [2.97, 1.64, 8.08], [1.48, 5.72, 10.03], [3.27, 11.12, 3.45], [3.3, 7.64, 9.64], [10.55, 9.14, 6.18]], "O": [[8.45, 0.64, 10.26], [6.22, 10.66, 9.09], [6.13, 8.29, 1.55], [8.37, 6.98, 8.24], [8.46, 9.77, 2.15], [1.54, 10.8, 3.06], [9.39, 0.98, 1.44], [6.3, 10.6, 6.31], [10.18, 11.16, 3.65], [8.32, 4.07, 3.46], [4.19, 11.1, 10.65], [10.22, 5.56, 6.85], [4.75, 1.73, 1.36], [6.39, 10.83, 0.75], [8.15, 6.14, 10.68], [4.0, 9.03, 8.9], [3.75, 5.82, 4.62], [3.74, 10.72, 4.99], [9.91, 5.17, 1.54], [7.85, 5.91, 5.84], [1.28, 6.2, 5.64], [4.32, 0.42, 8.04], [8.61, 6.65, 3.29], [4.25, 6.74, 2.24], [0.43, 9.88, 9.87], [3.28, 1.76, 3.61], [1.79, 8.56, 1.76], [9.15, 10.17, 6.13], [3.21, 3.73, 1.89], [3.04, 4.8, 6.84], [4.72, 8.26, 4.45], [5.39, 3.36, 3.4], [9.49, 3.09, 11.15], [6.52, 2.19, 7.95], [11.2, 4.91, 10.29], [6.23, 6.09, 3.87], [5.39, 4.64, 7.98], [0.91, 1.46, 4.66], [3.33, 3.17, 8.87], [6.52, 10.39, 3.85], [3.7, 7.83, 0.15], [10.18, 7.68, 10.04], [5.6, 6.3, 10.95], [1.73, 5.84, 2.71], [11.03, 1.15, 10.53], [1.48, 7.5, 9.64], [1.81, 11.03, 0.46], [2.83, 1.96, 6.39], [10.3, 7.67, 5.25], [10.85, 9.98, 1.41], [0.67, 3.62, 1.25], [8.05, 4.35, 7.87], [0.63, 10.1, 5.47], [2.22, 5.64, 0.41], [7.83, 8.8, 10.21], [1.93, 0.71, 9.08], [4.19, 10.55, 2.09], [10.57, 5.21, 4.21], [11.14, 8.53, 7.69], [7.33, 8.32, 5.01], [6.75, 4.74, 1.35], [2.07, 3.82, 4.64], [3.18, 5.83, 9.17], [6.69, 3.96, 10.06]], "Si": [[8.65, 5.72, 7.24], [9.67, 10.77, 2.17], [0.14, 8.45, 9.24], [2.27, 2.26, 4.96], [3.79, 4.56, 8.23], [1.87, 4.6, 1.7], [4.72, 6.81, 3.87], [8.59, 7.44, 9.8], [9.55, 1.46, 11.1], [2.49, 5.2, 5.4], [6.67, 3.72, 8.45], [1.02, 0.13, 10.24], [4.84, 0.18, 0.89], [10.87, 6.2, 5.47], [10.57, 4.21, 0.41], [0.43, 11.16, 4.34], [7.64, 6.85, 4.56], [4.22, 2.7, 2.55], [6.86, 5.23, 11.06], [9.4, 5.21, 3.09], [4.56, 10.49, 9.21], [1.22, 10.01, 1.58], [5.09, 7.33, 0.88]]}}, "density": {"method": "The volume that VASP's r²SCAN+rVV10 gave after the learned potential's quench.", "known_error": "It was 4% from the measured density (root mean square) in 45 oxide glasses and dense films.", "g_per_cm3": 2.35}, "thermal_conductivity": {"method": "Calculated by the harmonic theory of Allen and Feldman, in r²SCAN+rVV10 without spin, by our plane-wave PAW DFT code. That relaxed the cell's atoms again at its volume, to 0.003 eV/Å, and found its force constants by perturbation theory, at 500 eV and Γ. They were interpolated to 4×4×4 wavevectors, with the long-ranged forces of the Born charges. A mode's diffusivity sums its couplings to the others by the heat flux, and we gave that sum's delta function a Gaussian's standard deviation of 1.5 meV, which is four spacings of the lower half of the modes. The modes have Bose–Einstein statistics, and the structure is frozen at every temperature. Anharmonicity, the long free paths of sound waves, any electrons' heat and a film's interfaces are left out.", "known_error": "It usually reads low, and it failed its check on films. For about 55 bulk oxide glasses at room temperature, it gave a median 0.8 of the measured value, and 0.65 to 1.1 for eight in ten. About a quarter of those were measured as diffusivities, which we multiplied by our own heat capacities. For 19 oxide and nitride films the median was 0.8 too, but that range was 0.5 to 1.6, and it predicted the changes between one laboratory's films no better than assuming none. In–Zn and In–Ga–Zn oxides read 0.45 to 0.75, and no oxide of Hf or Zr could be checked. Other temperatures are nearly unchecked, and the cold values can be much lower still, as Si₃N₄'s was at 100 K.", "at_300_k_w_per_m_k": 0.956, "along_x_y_and_z_at_300_k_w_per_m_k": [0.996, 1.01, 0.859], "by_temperature_w_per_m_k": {"100 K": 0.46, "150 K": 0.652, "200 K": 0.787, "250 K": 0.884, "300 K": 0.956, "400 K": 1.05, "500 K": 1.11, "600 K": 1.15}}, "dielectric_response": {"method": "Perturbation theory in r²SCAN+rVV10 by our DFT code, on a shifted 2×2×2 mesh, with the ions' part from the harmonic modes at Γ. One soft mode can dominate that part in a cell.", "known_error": "These weren't themselves checked against measurements. In 356 oxide cells both constants were a median 2% above those of a method in VASP, whose static constant erred by about 25% against measured oxides. That one was 1.6 to 1.8 times too high for five of nine films with much La or Zr, and only 0.4 to 0.6 of the four highest measured constants, those of Nb₂O₅, SrTa₂O₆, LaLuO₃ and a bismuth borate.", "electronic_dielectric_constant": 2.26, "static_dielectric_constant": 4.6, "mean_born_charges_e": {"Al": 2.66, "O": -1.64, "Si": 3.19}}, "run_times": ["r²SCAN+rVV10 relaxation, perturbation theory with a field and Allen–Feldman sums in our DFT code (99 atoms): 277 s on 16 vCPUs (AMD EPYC)."]}